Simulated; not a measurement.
{"material": "amorphous SrTiO₃", "defect": "interstitial N", "method": "These results are calculated by density functional theory, in the hybrid HSE06 unless a key names another functional. The film is modelled by 6 periodic cells, with no surface, which were chosen from 8 for a low energy and a wide gap. First the learned potential PET-MAD-S 1.6 quenched them from the melt at about 60 K/ps, with springs to keep hot anions from pairing. r²SCAN then aged each by keeping whichever of over 100 local disturbances lowered it, and r²SCAN+rVV10 relaxed it to zero stress. Plain r²SCAN then relaxed its atoms once more. Each site is a random hollow of a cell. The film only relaxes about the defect, and isn't melted or annealed with it, so an impurity that was there during growth may be bonded otherwise. The search can move the defect by a bond or more, and to another place at each charge. Our plane-wave PAW DFT code relaxed each charge at fixed volume and spin, first in r²SCAN (500 eV) from distorted starts and from the neighbouring charges' structures, and then in HSE06 (450 eV) from the best of those, at Γ. Spin–orbit coupling and zero-point motion are left out. Charged cells have Kumagai and Oba's correction, and vertical levels that of Gake et al., both in our own code, with the film's dielectric constants from perturbation theory in r²SCAN, at Γ in one to three of its cells.", "known_error": "In our tests, mostly on vacancies, H and main-group guests in oxides and nitrides, a site's thermodynamic level in HSE06 moved by 0.05 eV in VASP at the same structures (root mean square), by 0.2 in a cell four times as large, and by 0.2 with 60% more starts, which moved a mean of six sites by 0.1. Most hardly moved, and a few by 1 eV or more. Those starts moved HSE06's vertical levels by 0.4 eV, and formation energies in both HSE06 and r²SCAN by 0.2, apart from two sites in Si₃N₄. Where we compared them, HSE06's gaps of such cells lay from about 1.5 eV under measured ones (SiO₂ and AlN) to about 1 over (Nb₂O₅), so whether a level near an edge is in a real film's gap isn't settled.", "check_against_measurements": "In HSE06, eleven vertical levels in amorphous oxides were 0.9 eV from measured absorption, photoemission and detrapping energies (root mean square), which misses our bar of 0.6, though an absorption also has the attraction that these leave out. The error in a change was 1.2 eV, against 2.1 for predicting none. HSE06's thermodynamic levels in two silicate glasses failed against redox potentials in melts: under 80% of pairs were in order, and changes were worse than predicting none. A melt compensates each charge and these cells don't, and the errors follow the defect's charge, by about 1 eV for each unit.", "definitions": "A level is the Fermi level at which two relaxed charges are equal in energy, whatever barrier lies between them. A vertical level keeps the atoms of its first charge, and has no attraction between electron and hole. Each method's edges are its own highest filled and lowest empty levels of the same cell with nothing added. They can be tail states, and they and the film's own traps can lie on the miscoordinated atoms that a fast quench leaves. U is the level at which a charge gains an electron less that at which it loses one. It is given only at sites where every carrier is on or beside the defect, so its mean needn't be the difference of the mean levels. A carrier counts as spread if under about half of it lies in a sphere of 15 atoms' volume. So small a cell can't hold a shallow, hydrogen-like state. A state with no unpaired electron is spin-restricted. Each method has its own state of each charge, which is the lowest that it found, except that one with a spread carrier has to be 0.7 eV lower to count, and one with a carrier trapped elsewhere 0.5 eV. Charges that weren't tried can be lower, as the film itself can trap further carriers. A bond is any contact within 0.45 Å of the covalent radii's sum that no third atom bridges at over 80°. Formation energies have the Fermi level at the method's own valence edge, and exchange atoms with N₂ molecules. They leave out what the glass itself gained, where undoing the defect shows a gain. An atom's spin or share is that in its Voronoi cell.", "charges_tried": ["+1", "0", "−1", "−2", "−3"], "site": "4 of 6", "place_angstrom": [4.38, 5.34, 1.93], "the_host_cells_atoms_by_number_of_bonds_in_r2scan": {"O": {"2": 1, "3": 5, "4": 33, "5": 22, "6": 2}, "Sr": {"6": 5, "7": 6, "8": 7, "9": 2, "11": 1}, "Ti": {"5": 8, "6": 13}}, "structure_before_relaxing_made_from_the_r2scan_host": {"lattice_angstrom": [[11.623, 0.086, 0.203], [0.08, 11.155, -0.234], [0.199, -0.234, 11.164]], "positions_angstrom": {"O1": [11.11, 8.14, 3.81], "O2": [3.4, 0.65, 3.55], "O3": [3.21, 3.46, 8.65], "O4": [3.97, 2.57, 1.75], "O5": [3.68, 6.94, 3.27], "O6": [11.49, 10.85, 5.06], "O7": [1.55, 6.43, 5.13], "O8": [6.95, 2.61, 6.33], "O9": [7.47, 6.14, 0.04], "O10": [7.49, 2.05, 10.64], "O11": [10.13, 10.28, 2.56], "O12": [7.24, 10.14, 2.81], "O13": [3.81, 10.5, 0.5], "O14": [6.5, 9.75, 10.36], "O15": [1.1, 6.54, 2.18], "O16": [7.29, 4.49, 8.95], "O17": [10.37, 5.46, 4.07], "O18": [10.84, 2.61, 5.48], "O19": [9.62, 5.87, 9.47], "O20": [6.92, 5.01, 4.86], "O21": [10.44, 7.16, 7.26], "O22": [8.85, 0.82, 4.83], "O23": [1.67, 3.46, 6.58], "O24": [8.97, 4.5, 6.59], "O25": [1.11, 10.82, 2.01], "O26": [4.11, 9.79, 8.97], "O27": [4.5, 1.27, 10.24], "O28": [3.69, 7.41, 7.59], "O29": [6.47, 0.23, 7.85], "O30": [5.44, 8.29, 1.17], "O31": [1.37, 2.44, 2.83], "O32": [5.07, 9.1, 5.41], "O33": [5.28, 3.84, 10.75], "O34": [1.53, -1.08, 10.09], "O35": [9.07, 6.86, 1.97], "O36": [2.56, 4.17, 11.43], "O37": [2.23, 0.94, 8.79], "O38": [6.06, 7.23, 9.67], "O39": [6.73, 4.07, 1.74], "O40": [2.04, 1.56, 0.28], "O41": [11.88, 12.34, 7.32], "O42": [1.95, 9.81, 7.21], "O43": [1.0, 7.49, 8.68], "O44": [10.41, 7.88, -0.2], "O45": [7.34, 1.69, 2.69], "O46": [6.11, 0.27, 5.12], "O47": [1.86, 9.1, 3.93], "O48": [3.98, 2.0, 6.27], "O49": [5.12, 4.59, 7.12], "O50": [0.36, 3.55, 9.21], "O51": [10.92, 9.75, 8.68], "O52": [8.57, 8.22, 9.12], "O53": [8.54, 11.24, 0.61], "O54": [9.89, 2.08, 2.1], "O55": [6.88, 7.75, 4.09], "O56": [3.34, 7.62, 10.31], "O57": [10.95, 5.43, 1.13], "O58": [10.36, 1.29, 10.52], "O59": [9.04, 1.12, 7.44], "O60": [7.16, 6.52, 7.28], "O61": [9.22, 3.81, 11.27], "O62": [7.91, 9.56, 5.97], "O63": [3.8, 4.24, 4.76], "Sr64": [2.61, 4.55, 2.73], "Sr65": [7.93, 8.8, 0.78], "Sr66": [4.36, 5.59, 9.25], "Sr67": [5.87, 0.79, 0.88], "Sr68": [6.24, 6.29, 2.4], "Sr69": [6.28, 8.84, 7.84], "Sr70": [0.44, 8.44, 6.09], "Sr71": [8.75, 7.08, 5.44], "Sr72": [4.78, 6.62, 5.5], "Sr73": [5.73, 2.47, 8.61], "Sr74": [0.3, 2.85, 11.68], "Sr75": [4.07, -0.26, 6.91], "Sr76": [9.58, 3.28, 8.81], "Sr77": [4.07, 9.48, 2.87], "Sr78": [11.09, 10.5, 0.31], "Sr79": [11.42, 5.0, 6.3], "Sr80": [5.34, 2.36, 4.06], "Sr81": [8.9, 3.42, 4.0], "Sr82": [13.21, 1.59, 5.3], "Sr83": [8.6, 10.82, 9.1], "Sr84": [1.09, 6.52, -0.32], "Ti85": [5.09, 8.64, 10.75], "Ti86": [7.66, 6.33, 9.13], "Ti87": [6.98, 4.16, 0.04], "Ti88": [10.41, 7.78, 8.99], "Ti89": [8.44, 0.3, 2.99], "Ti90": [7.17, 4.59, 6.58], "Ti91": [0.86, 10.81, 8.22], "Ti92": [10.32, 1.08, 6.12], "Ti93": [1.6, 2.68, 8.3], "Ti94": [11.67, 9.97, 3.46], "Ti95": [2.65, 8.35, 8.69], "Ti96": [6.72, 9.48, 4.64], "Ti97": [7.35, 0.8, 6.34], "Ti98": [3.55, 3.05, 0.04], "Ti99": [3.61, 3.7, 6.47], "Ti100": [8.92, 1.93, 0.59], "Ti101": [10.75, 6.55, 2.76], "Ti102": [1.93, 7.31, 3.64], "Ti103": [9.43, 5.97, 0.23], "Ti104": [2.33, 1.12, 2.14], "Ti105": [3.28, 11.07, 10.12], "N106": [4.38, 5.34, 1.93]}}, "gap_in_hse06_ev": 4.8, "gap_in_r2scan_ev": 3.43, "levels": [{"charges": "+1/0", "above_valence_edge_in_hse06_ev": 2.03, "below_conduction_edge_in_hse06_ev": 2.77, "above_valence_edge_in_r2scan_ev": 1.16}, {"charges": "0/−1", "above_valence_edge_in_hse06_ev": 2.79, "below_conduction_edge_in_hse06_ev": 2.01, "above_valence_edge_in_r2scan_ev": 2.06}, {"charges": "−1/−2", "above_valence_edge_in_hse06_ev": 3.14, "below_conduction_edge_in_hse06_ev": 1.66, "above_valence_edge_in_r2scan_ev": 2.26, "notes_on_hse06": ["Here neither charge is the lowest anywhere in the gap."]}, {"charges": "−2/−3", "above_valence_edge_in_hse06_ev": 2.31, "below_conduction_edge_in_hse06_ev": 2.49, "above_valence_edge_in_r2scan_ev": 1.61}, {"charges": "−1/−3", "above_valence_edge_in_hse06_ev": 2.73, "below_conduction_edge_in_hse06_ev": 2.07, "above_valence_edge_in_r2scan_ev": 1.94}, {"charges": "0/−3", "above_valence_edge_in_hse06_ev": 2.75, "below_conduction_edge_in_hse06_ev": 2.05, "above_valence_edge_in_r2scan_ev": 1.98}], "vertical_levels": [{"from_charge": "+1", "to_charge": "0", "above_valence_edge_in_hse06_ev": 3.46, "below_conduction_edge_in_hse06_ev": 1.34}, {"from_charge": "0", "to_charge": "+1", "above_valence_edge_in_hse06_ev": 1.05, "below_conduction_edge_in_hse06_ev": 3.74}, {"from_charge": "0", "to_charge": "−1", "above_valence_edge_in_hse06_ev": 4.4, "below_conduction_edge_in_hse06_ev": 0.39}, {"from_charge": "−1", "to_charge": "0", "above_valence_edge_in_hse06_ev": 1.23, "below_conduction_edge_in_hse06_ev": 3.57}, {"from_charge": "−2", "to_charge": "−1", "above_valence_edge_in_hse06_ev": 0.41, "below_conduction_edge_in_hse06_ev": 4.39}, {"from_charge": "−2", "to_charge": "−3", "above_valence_edge_in_hse06_ev": 3.5, "below_conduction_edge_in_hse06_ev": 1.3}, {"from_charge": "−3", "to_charge": "−2", "above_valence_edge_in_hse06_ev": 1.19, "below_conduction_edge_in_hse06_ev": 3.61}], "u_by_charge_in_hse06_ev": {"0": 0.76, "−1": 0.35, "−2": -0.83}, "states_in_hse06": [{"charge": "+1", "unpaired_electrons": 0, "carriers": "on or beside the defect", "lowest_of_the_charges_tried_at_fermi_levels": "below 2.03 eV", "formation_energy_in_hse06_ev": 1.32, "formation_energy_in_r2scan_ev": 1.97, "correction_included_in_hse06_ev": 0.2, "bonds_of_the_added_N": "O at 1.22, Ti at 2.17, Sr at 2.67, Sr at 2.87 Å", "new_bonds_between_anions": ["O28–N106 at 1.22 Å"], "other_minima": [{"uncorrected_energy_over_this_in_hse06_ev": 0.09, "unpaired_electrons": 0}], "unpaired_electrons_tried_in_either_method": [0, 2], "starts": {"HSE06": 2, "r²SCAN": 31}, "largest_force_ev_per_angstrom": 0.037, "relaxed_positions_of_atoms_that_moved_over_0.15_angstrom": {"O7": [1.41, 6.49, 5.06], "O28": [2.85, 6.24, 7.22], "O43": [0.89, 7.54, 8.84], "Sr66": [4.47, 5.47, 9.42], "Sr72": [4.92, 6.56, 5.41], "Sr84": [1.07, 6.32, -0.36], "Ti95": [2.39, 8.5, 8.98], "N106": [3.4, 7.3, 7.48]}}, {"charge": "0", "unpaired_electrons": 1, "carriers": "on or beside the defect", "lowest_of_the_charges_tried_at_fermi_levels": "above 2.03 eV and below 2.75 eV", "formation_energy_in_hse06_ev": 3.35, "formation_energy_in_r2scan_ev": 3.13, "bonds_of_the_added_N": "O at 1.34, Ti at 2.08, Sr at 2.64, Sr at 2.70 Å", "new_bonds_between_anions": ["O28–N106 at 1.34 Å"], "atoms_with_most_spin": [{"atom": "N106", "spin": 0.6}, {"atom": "O28", "spin": 0.32, "from_the_added_atom_angstrom": 1.3, "bonds": "N at 1.34, Sr at 2.60, Sr at 2.62, Ti at 2.67 Å"}], "other_minima": [{"uncorrected_energy_over_this_in_hse06_ev": 0.11, "unpaired_electrons": 1}, {"uncorrected_energy_over_this_in_hse06_ev": 0.34, "unpaired_electrons": 1}], "unpaired_electrons_tried_in_either_method": [1, 3], "starts": {"HSE06": 3, "r²SCAN": 29}, "largest_force_ev_per_angstrom": 0.018, "relaxed_positions_of_atoms_that_moved_over_0.15_angstrom": {"O7": [1.42, 6.12, 4.64], "O15": [1.01, 6.77, 1.92], "O21": [10.6, 7.22, 7.25], "O28": [2.89, 6.32, 7.05], "O36": [2.56, 4.09, 11.56], "O37": [2.12, 1.01, 8.91], "O42": [1.87, 9.95, 7.18], "O43": [1.0, 7.59, 8.81], "O51": [10.9, 9.81, 8.84], "Sr64": [2.55, 4.49, 2.86], "Sr70": [1.02, 7.98, 6.26], "Sr71": [8.87, 7.21, 5.48], "Sr72": [4.9, 6.57, 5.42], "Sr79": [11.38, 4.91, 6.12], "Sr84": [1.06, 6.28, -0.46], "Ti95": [2.55, 8.5, 9.0], "Ti102": [1.92, 7.27, 3.4], "N106": [3.51, 7.41, 7.5]}}, {"charge": "−1", "unpaired_electrons": 0, "carriers": "on or beside the defect", "formation_energy_in_hse06_ev": 6.14, "formation_energy_in_r2scan_ev": 5.19, "correction_included_in_hse06_ev": 0.02, "bonds_of_the_added_N": "O at 1.39, Ti at 1.80, Sr at 2.67, Sr at 3.06 Å", "new_bonds_between_anions": ["O28–N106 at 1.39 Å"], "other_minima": [{"uncorrected_energy_over_this_in_hse06_ev": 0.62, "unpaired_electrons": 0}], "unpaired_electrons_tried_in_either_method": [0, 2], "starts": {"HSE06": 3, "r²SCAN": 40}, "largest_force_ev_per_angstrom": 0.039, "relaxed_positions_of_atoms_that_moved_over_0.15_angstrom": {"O1": [10.66, 8.15, 4.19], "O2": [3.57, 0.63, 3.4], "O3": [3.2, 3.32, 8.97], "O4": [3.93, 2.55, 1.57], "O5": [3.7, 6.94, 3.45], "O7": [0.95, 5.98, 3.72], "O15": [0.47, 8.22, 1.88], "O17": [10.05, 5.51, 4.13], "O18": [10.93, 2.6, 5.32], "O19": [9.56, 5.73, 9.47], "O21": [10.49, 6.99, 7.26], "O23": [1.79, 3.58, 6.61], "O25": [1.3, 10.86, 2.21], "O28": [3.11, 7.19, 7.41], "O30": [5.29, 8.28, 1.11], "O31": [1.5, 2.54, 2.82], "O32": [5.23, 9.05, 5.74], "O39": [6.55, 4.16, 1.77], "O40": [1.91, 1.47, 0.24], "O41": [12.02, 12.47, 7.25], "O43": [0.77, 7.57, 8.89], "O44": [10.23, 7.68, -0.16], "O45": [7.51, 1.73, 2.51], "O47": [1.72, 8.94, 4.21], "O51": [10.93, 10.04, 8.47], "O54": [10.06, 2.05, 2.06], "O56": [3.25, 7.66, 10.18], "O57": [11.1, 5.6, 1.37], "O58": [10.28, 1.42, 10.53], "O61": [9.2, 3.85, 11.51], "O63": [3.97, 4.18, 4.61], "Sr64": [2.75, 4.62, 2.67], "Sr66": [4.15, 5.59, 9.22], "Sr69": [6.49, 8.93, 7.9], "Sr70": [0.03, 8.72, 6.14], "Sr72": [5.08, 6.61, 5.57], "Sr74": [0.32, 3.02, 11.68], "Sr77": [3.51, 9.4, 2.55], "Sr78": [11.33, 10.97, 0.49], "Sr79": [11.48, 4.97, 6.07], "Sr80": [5.41, 2.25, 3.98], "Sr83": [8.77, 10.9, 9.13], "Sr84": [1.02, 6.92, 0.0], "Ti88": [10.31, 7.37, 9.02], "Ti92": [10.35, 1.08, 5.97], "Ti94": [11.74, 9.63, 3.27], "Ti95": [2.36, 8.45, 8.76], "Ti98": [3.51, 3.18, -0.14], "Ti99": [3.66, 3.72, 6.28], "Ti101": [10.85, 6.67, 3.09], "Ti102": [2.2, 7.19, 4.44], "Ti103": [9.47, 6.05, 0.5], "Ti104": [2.44, 1.25, 2.08], "N106": [2.49, 6.9, 6.2]}}, {"charge": "−2", "unpaired_electrons": 1, "carriers": "on or beside the defect", "formation_energy_in_hse06_ev": 9.28, "formation_energy_in_r2scan_ev": 7.46, "correction_included_in_hse06_ev": 0.23, "bonds_of_the_added_N": "Ti at 1.94, Sr at 2.58, Sr at 2.59, Sr at 2.63, Sr at 2.93 Å", "atoms_with_most_spin": [{"atom": "N106", "spin": 0.87}], "other_minima": [{"uncorrected_energy_over_this_in_hse06_ev": 0.99, "unpaired_electrons": 1, "carriers": "some trapped elsewhere in the film"}], "unpaired_electrons_tried_in_either_method": [1], "starts": {"HSE06": 3, "r²SCAN": 28}, "largest_force_ev_per_angstrom": 0.036, "relaxed_positions_of_atoms_that_moved_over_0.15_angstrom": {"O1": [11.0, 7.97, 4.05], "O2": [3.51, 0.74, 3.48], "O5": [1.65, 6.55, 5.28], "O7": [0.97, 6.06, 2.57], "O15": [0.6, 8.63, 1.65], "O17": [10.16, 5.42, 4.07], "O25": [1.16, 11.14, 2.22], "O31": [1.49, 2.62, 2.81], "O36": [2.65, 4.27, 11.35], "O43": [0.98, 7.51, 8.87], "O44": [10.21, 7.92, -0.23], "O54": [9.94, 2.27, 2.05], "O57": [10.95, 5.56, 1.04], "Sr64": [2.84, 4.57, 2.67], "Sr70": [0.33, 8.59, 6.06], "Sr77": [3.89, 9.54, 2.83], "Sr82": [13.15, 1.52, 5.17], "Sr84": [1.11, 6.92, 0.05], "Ti94": [11.8, 9.81, 3.22], "Ti102": [1.77, 7.29, 3.72], "Ti104": [2.39, 1.28, 2.11], "N106": [3.63, 6.95, 3.25]}}, {"charge": "−3", "unpaired_electrons": 0, "lowest_of_the_charges_tried_at_fermi_levels": "above 2.75 eV", "formation_energy_in_hse06_ev": 11.59, "formation_energy_in_r2scan_ev": 9.07, "correction_included_in_hse06_ev": 0.67, "bonds_of_the_added_N": "Ti at 1.79, Sr at 2.55, Sr at 2.56, Sr at 2.59, Sr at 2.73 Å", "other_minima": [{"uncorrected_energy_over_this_in_hse06_ev": 0.25, "unpaired_electrons": 0}], "unpaired_electrons_tried_in_either_method": [0, 2], "starts": {"HSE06": 3, "r²SCAN": 20}, "largest_force_ev_per_angstrom": 0.017, "relaxed_positions_of_atoms_that_moved_over_0.15_angstrom": {"O1": [10.83, 8.05, 4.11], "O5": [1.74, 6.52, 5.39], "O7": [0.94, 6.01, 2.68], "O15": [0.35, 8.48, 1.67], "O17": [10.14, 5.47, 4.05], "O25": [1.14, 11.01, 2.12], "O43": [1.0, 7.49, 8.93], "O44": [10.16, 7.93, -0.26], "O52": [8.56, 8.21, 8.93], "O54": [9.9, 2.25, 2.06], "O57": [10.98, 5.58, 1.02], "Sr64": [2.83, 4.53, 2.71], "Sr72": [4.59, 6.6, 5.55], "Sr77": [3.9, 9.45, 2.79], "Sr79": [11.5, 5.02, 6.09], "Sr84": [1.19, 6.87, 0.12], "Ti94": [11.72, 9.71, 3.24], "N106": [3.63, 6.91, 3.22]}}]}